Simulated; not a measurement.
{"material": "amorphous La₂Hf₂O₇", "defect": "Ta in place of Hf", "method": "These results are calculated by density functional theory, in the hybrid HSE06 unless a key names another functional. The film is modelled by 6 periodic cells, with no surface, which were chosen from 8 for a low energy and a wide gap. First the learned potential PET-MAD-S 1.6 quenched them from the melt at about 80 K/ps, with springs to keep hot anions from pairing. r²SCAN then aged each by keeping whichever of over 100 local disturbances lowered it, and r²SCAN+rVV10 relaxed it to zero stress. Plain r²SCAN then relaxed its atoms once more. Each site is a random Hf atom of a cell. The film only relaxes about the defect, and isn't melted or annealed with it, so an impurity that was there during growth may be bonded otherwise. Our plane-wave PAW DFT code relaxed each charge at fixed volume and spin, first in r²SCAN (500 eV) from distorted starts and from the neighbouring charges' structures, and then in HSE06 (450 eV) from the best of those, at Γ. Spin–orbit coupling and zero-point motion are left out. Charged cells have Kumagai and Oba's correction, and vertical levels that of Gake et al., both in our own code, with the film's dielectric constants from perturbation theory in r²SCAN, at Γ in one to three of its cells.", "known_error": "In our tests, mostly on vacancies, H and main-group guests in oxides and nitrides, a site's thermodynamic level in HSE06 moved by 0.05 eV in VASP at the same structures (root mean square), by 0.2 in a cell four times as large, and by 0.2 with 60% more starts, which moved a mean of six sites by 0.1. Most hardly moved, and a few by 1 eV or more. Those starts moved HSE06's vertical levels by 0.4 eV, and formation energies in both HSE06 and r²SCAN by 0.2, apart from two sites in Si₃N₄. Where we compared them, HSE06's gaps of such cells lay from about 1.5 eV under measured ones (SiO₂ and AlN) to about 1 over (Nb₂O₅), so whether a level near an edge is in a real film's gap isn't settled.", "check_against_measurements": "In HSE06, eleven vertical levels in amorphous oxides were 0.9 eV from measured absorption, photoemission and detrapping energies (root mean square), which misses our bar of 0.6, though an absorption also has the attraction that these leave out. The error in a change was 1.2 eV, against 2.1 for predicting none. HSE06's thermodynamic levels in two silicate glasses failed against redox potentials in melts: under 80% of pairs were in order, and changes were worse than predicting none. A melt compensates each charge and these cells don't, and the errors follow the defect's charge, by about 1 eV for each unit.", "definitions": "A level is the Fermi level at which two relaxed charges are equal in energy, whatever barrier lies between them. A vertical level keeps the atoms of its first charge, and has no attraction between electron and hole. Each method's edges are its own highest filled and lowest empty levels of the same cell with nothing added. They can be tail states, and they and the film's own traps can lie on the miscoordinated atoms that a fast quench leaves. U is the level at which a charge gains an electron less that at which it loses one. It is given only at sites where every carrier is on or beside the defect, and the spin on the Ta changes in both steps with no bond between anions made or broken, so its mean needn't be the difference of the mean levels. A carrier counts as spread if under about half of it lies in a sphere of 15 atoms' volume. So small a cell can't hold a shallow, hydrogen-like state. A state with no unpaired electron is spin-restricted. Each method has its own state of each charge, which is the lowest that it found, except that one with a spread carrier has to be 0.7 eV lower to count, and one with a carrier trapped elsewhere 0.5 eV. Charges that weren't tried can be lower, as the film itself can trap further carriers. A bond is any contact within 0.45 Å of the covalent radii's sum that no third atom bridges at over 80°. Formation energies have the Fermi level at the method's own valence edge, and exchange atoms with bcc Ta and hcp Hf. They leave out what the glass itself gained, where undoing the defect shows a gain. If the Ta held all the change, its formal valence would be the charge plus 4. An atom's spin or share is that in its Voronoi cell.", "charges_tried": ["+1", "0", "−1"], "site": "6 of 6", "place_angstrom": [3.92, 0.86, 1.84], "bonds_of_the_Hf_that_was_there_in_r2scan": "O at 1.99, O at 2.04, O at 2.04, O at 2.06, O at 2.10 Å", "the_host_cells_atoms_by_number_of_bonds_in_r2scan": {"Hf": {"5": 4, "6": 14, "7": 2}, "La": {"6": 4, "7": 9, "8": 5, "9": 2}, "O": {"2": 1, "3": 21, "4": 42, "5": 6}}, "structure_before_relaxing_made_from_the_r2scan_host": {"lattice_angstrom": [[11.973, 0.012, -0.016], [0.012, 11.508, 0.212], [-0.016, 0.212, 11.864]], "positions_angstrom": {"Hf1": [10.9, 8.78, 0.99], "Hf2": [9.45, 5.46, 1.8], "Hf3": [9.27, 10.2, 3.89], "Hf4": [8.65, 1.18, 5.83], "Hf5": [4.25, 6.59, 11.87], "Hf6": [7.17, 8.14, 1.82], "Hf7": [6.09, 4.37, 1.38], "Hf8": [9.15, 7.22, 5.05], "Hf9": [11.03, 8.84, 9.64], "Hf10": [0.16, 7.12, 3.67], "Hf11": [0.61, 10.91, 2.6], "Hf12": [4.72, 2.57, 11.09], "Hf13": [8.32, 10.14, 11.08], "Hf14": [2.32, 0.95, 8.49], "Hf15": [7.51, 0.7, 1.78], "Hf16": [5.43, 7.11, 8.13], "Hf17": [0.5, 5.85, 0.44], "Hf18": [10.63, 4.83, 9.7], "Hf19": [2.55, 6.43, 5.72], "La20": [7.87, 6.75, 10.68], "La21": [3.52, 3.91, 7.59], "La22": [8.17, 9.4, 7.57], "La23": [10.73, 2.1, 3.0], "La24": [4.81, 10.02, 10.86], "La25": [6.11, 0.85, 8.06], "La26": [2.03, 1.14, 5.18], "La27": [2.38, 4.13, 2.82], "La28": [5.77, 9.95, 4.69], "La29": [3.11, 8.36, 2.64], "La30": [7.88, 4.62, 7.47], "La31": [3.19, 9.53, 7.08], "La32": [0.95, 2.59, 11.42], "La33": [10.92, 1.36, 8.3], "La34": [1.48, 6.65, 9.14], "La35": [11.65, 9.63, 6.37], "La36": [8.36, 2.73, 11.12], "La37": [5.54, 2.18, 4.71], "La38": [11.76, 4.17, 5.85], "La39": [5.72, 6.07, 4.36], "O40": [1.28, 5.56, 4.44], "O41": [7.33, 2.75, 6.08], "O42": [3.36, 7.13, 7.6], "O43": [3.71, 10.76, 5.29], "O44": [0.57, 4.78, 10.4], "O45": [0.65, 4.05, 1.26], "O46": [6.18, 4.0, 3.33], "O47": [9.81, 8.0, 6.74], "O48": [10.39, 4.13, 7.82], "O49": [10.37, 5.54, 11.78], "O50": [1.6, 6.52, 2.13], "O51": [5.59, 8.24, 2.98], "O52": [10.62, 2.73, 10.26], "O53": [3.95, 7.62, 4.88], "O54": [0.37, 1.1, 1.44], "O55": [0.27, 11.3, 4.45], "O56": [4.21, 1.91, 6.73], "O57": [7.97, 4.56, 0.73], "O58": [7.68, 6.02, 5.65], "O59": [5.67, 0.47, 2.84], "O60": [3.89, 11.07, 8.88], "O61": [7.95, 8.91, 4.85], "O62": [5.5, 5.18, 7.59], "O63": [4.57, 0.56, 11.78], "O64": [6.98, 10.54, 9.57], "O65": [6.76, 0.09, 5.89], "O66": [8.96, 8.67, 9.75], "O67": [10.04, 4.19, 3.05], "O68": [8.24, 6.74, 2.93], "O69": [0.88, 0.83, 9.75], "O70": [9.0, 8.17, 0.66], "O71": [8.63, 1.03, 7.84], "O72": [10.56, 8.61, 4.11], "O73": [3.9, 8.3, 0.52], "O74": [3.51, 2.04, 3.46], "O75": [5.0, 4.6, 11.41], "O76": [1.57, 5.28, 7.17], "O77": [6.25, 2.41, 9.78], "O78": [0.03, 8.04, 11.41], "O79": [7.87, 0.39, 11.73], "O80": [1.45, 2.37, 7.29], "O81": [3.27, 2.47, 9.64], "O82": [7.38, 6.99, 8.41], "O83": [0.79, 8.71, 8.48], "O84": [0.81, 2.84, 4.17], "O85": [2.38, 6.3, 11.37], "O86": [0.66, 8.92, 2.25], "O87": [4.34, 5.53, 1.93], "O88": [7.73, 10.12, 2.48], "O89": [8.55, 4.74, 9.77], "O90": [3.21, 2.45, 0.76], "O91": [10.98, 6.78, 9.23], "O92": [10.46, 10.18, 11.24], "O93": [8.55, 0.73, 3.67], "O94": [9.59, 10.79, 5.82], "O95": [1.53, 11.2, 7.26], "O96": [5.04, 7.38, 10.07], "O97": [10.53, 10.5, 2.21], "O98": [6.37, 6.52, 0.77], "O99": [2.69, 10.86, 2.4], "O100": [8.95, 1.99, 1.43], "O101": [11.03, 6.82, 1.89], "O102": [10.78, 6.1, 4.76], "O103": [10.59, 10.38, 8.38], "O104": [6.18, 2.34, 0.9], "O105": [5.63, 8.85, 7.11], "O106": [10.41, 2.08, 5.74], "O107": [6.72, 9.26, 11.9], "O108": [1.3, 8.08, 5.16], "O109": [3.8, 4.85, 5.26], "Ta110": [3.92, 0.86, 1.84]}}, "gap_in_hse06_ev": 5.37, "gap_in_r2scan_ev": 4.3, "levels": [{"charges": "+1/0", "above_valence_edge_in_hse06_ev": 4.52, "below_conduction_edge_in_hse06_ev": 0.85, "above_valence_edge_in_r2scan_ev": 3.69}, {"charges": "0/−1", "above_valence_edge_in_hse06_ev": 4.31, "below_conduction_edge_in_hse06_ev": 1.05, "above_valence_edge_in_r2scan_ev": 3.59}, {"charges": "+1/−1", "above_valence_edge_in_hse06_ev": 4.42, "below_conduction_edge_in_hse06_ev": 0.95, "above_valence_edge_in_r2scan_ev": 3.64}], "vertical_levels": [{"from_charge": "0", "to_charge": "+1", "above_valence_edge_in_hse06_ev": 3.1, "below_conduction_edge_in_hse06_ev": 2.27}, {"from_charge": "−1", "to_charge": "0", "above_valence_edge_in_hse06_ev": 3.06, "below_conduction_edge_in_hse06_ev": 2.3}], "u_by_charge_in_hse06_ev": {"0": -0.2}, "states_in_hse06": [{"charge": "+1", "unpaired_electrons": 0, "lowest_of_the_charges_tried_at_fermi_levels": "below 4.42 eV", "formation_energy_in_r2scan_ev": -0.55, "correction_included_in_hse06_ev": 0.02, "bonds_of_the_added_Ta": "O at 1.88, O at 1.93, O at 1.94, O at 1.96, O at 2.00 Å", "unpaired_electrons_tried_in_either_method": [0], "starts": {"HSE06": 1, "r²SCAN": 8}, "largest_force_ev_per_angstrom": 0.036}, {"charge": "0", "unpaired_electrons": 1, "carriers": "on or beside the defect", "formation_energy_in_r2scan_ev": 3.14, "bonds_of_the_added_Ta": "O at 1.90, O at 1.98, O at 1.99, O at 2.00, O at 2.03 Å", "atoms_with_most_spin": [{"atom": "Ta110", "spin": 0.37}, {"atom": "La29", "spin": 0.11, "from_the_added_atom_angstrom": 3.8, "bonds": "O at 2.28, O at 2.48, O at 2.54, O at 2.56, O at 2.58, O at 2.63, O at 3.10 Å"}], "unpaired_electrons_tried_in_either_method": [1], "starts": {"HSE06": 1, "r²SCAN": 8}, "largest_force_ev_per_angstrom": 0.022, "relaxed_positions_of_atoms_that_moved_over_0.15_angstrom": {"Hf11": [0.43, 10.98, 2.56], "La29": [3.12, 8.6, 2.71], "O43": [3.67, 10.63, 5.1], "O54": [0.13, 1.16, 1.41], "O90": [3.21, 2.23, 0.76], "O99": [2.49, 11.13, 2.4]}}, {"charge": "−1", "unpaired_electrons": 0, "carriers": "on or beside the defect", "lowest_of_the_charges_tried_at_fermi_levels": "above 4.42 eV", "formation_energy_in_r2scan_ev": 6.73, "correction_included_in_hse06_ev": 0.13, "bonds_of_the_added_Ta": "O at 1.91, O at 1.97, O at 2.01, O at 2.05, O at 2.21 Å", "other_minima": [{"uncorrected_energy_over_this_in_hse06_ev": 0.53, "unpaired_electrons": 2, "carriers": "some trapped elsewhere in the film"}], "unpaired_electrons_tried_in_either_method": [0, 2], "starts": {"HSE06": 2, "r²SCAN": 14}, "largest_force_ev_per_angstrom": 0.057, "relaxed_positions_of_atoms_that_moved_over_0.15_angstrom": {"Hf11": [0.96, 11.02, 2.53], "O54": [0.26, 1.02, 1.28], "O90": [3.15, 2.33, 0.87], "O96": [5.12, 7.25, 10.07], "O99": [2.92, 10.58, 1.91], "Ta110": [3.71, 0.88, 2.0]}}]}